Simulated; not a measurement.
{"formula": "CeAm2O6", "space_group": "P-3m1", "property": "Bader charges", "method": {"name": "r²SCAN, with Bader's analysis of the density", "program": "our DFT code", "known_error": "In our tests on over 100 crystals, our DFT code's and VASP's mean charges of an element differed by 0.01 e in the median, and by about 0.3 e at most, in perchlorates, where our DFT code's match a calculation with all the electrons."}, "notes": ["A Bader charge is not an oxidation state: in a salt it's usually smaller, and in an alloy it also counts how the atoms share the space.", "Our own script averages the atoms' charges, and gives any maximum of the density on a bond between two like atoms of a non-metal or metalloid to those atoms.", "Electrons between the atoms, as in an electride, count as an atom's unless the density has a maximum there.", "The values leave out spin–orbit coupling.", "The remaining notes are on the crystal's structure and ground state.", "Nearly all the compounds of Am from which the hull is built are copies of like elements' compounds, so a missing competing phase is likelier than usual.", "r²SCAN leaves the 4f electron of trivalent Ce at the Fermi level, which can make an insulator a metal. A partly filled 4f shell has several states in r²SCAN, and a calculation can end in one that is up to 0.1 eV per atom above the lowest.", "A partly filled 5f shell has several states in r²SCAN, and a calculation can end in one that is up to 0.1 eV per atom above the lowest, with another gap and another ranking of the magnetic orders. In our tests against measurement, r²SCAN bound trivalent americium too weakly, by about 0.8 eV for each Am atom, and tetravalent by 0.4. So it can make americium divalent where it really isn't.", "The ground state's moments on americium are the spins alone, without the orbital moments that spin–orbit coupling brings. In trivalent americium, the usual kind, the orbital moment cancels the spin, so americium may really have no moment.", "r²SCAN can give a metal moments that are too large, or that the real one lacks, and can choose the wrong order."], "caution": "The crystal's structure or ground state is in some doubt; see the notes after the results.", "values": {"mean_charges_e": {"Ce": 2.39, "Am": 2.36, "O": -1.18}, "mean_basin_volumes_Å3": {"Ce": 14.9, "Am": 15.1, "O": 12.2}}, "structure": {"cell": {"a": 3.806, "c": 9.42}, "sites": [["Ce", "1a", 0, 0, 0], ["Am", "2d", "1/3", "2/3", 0.3346], ["O", "2c", 0, 0, 0.2539], ["O", "2d", "1/3", "2/3", 0.0852], ["O", "2d", "1/3", "2/3", 0.5821]], "relaxed_in": "r²SCAN", "starting_structure": "a guess, made by putting other elements into another crystal's structure, with its cell estimated from like compounds, by learned potentials and a fit to DFT's volumes"}, "ground_state": {"method": "r²SCAN", "program": "our DFT code", "energy_above_hull_meV_per_atom": 11, "magnetic_order": "ferromagnetic", "kind_of_order_is_decided_in_this_method": false}, "notes_on_the_results": {"notes": ["The remaining notes are on the crystal's structure and ground state.", "The magnetic order is undecided, since the lowest states are too close to rank with confidence.", "r²SCAN puts the filled 5f levels of americium too high and the empty ones too low, which can close a gap, and then makes its magnetic order unreliable. Such salts are usually insulators, so the real crystal may well have a gap.", "Spin–orbit coupling takes the ground state's density of states at the Fermi level from 0.58 to 0.70 per eV per atom."]}, "run_times": {"this_property": ["Our DFT code, r²SCAN single point with Bader charges (9 atoms, 882 k-points, spin-polarised): 16 s on 16 vCPUs (AMD EPYC)."]}}